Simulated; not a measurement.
{"formula": "SrPdP2O7", "space_group": "Imma", "property": "band gap under pressure", "method": {"name": "r²SCAN, from cells of slightly less and more volume with the shape and atoms relaxed, at 0 K", "program": "dft", "known_error": "In our tests of r²SCAN on nine mostly stiff crystals without moments, the gap's dE/d ln V was on average 1.0 eV from the measured one and its dE/dP 7 meV per GPa, though a soft crystal's error per GPa can be many times that."}, "caution": "The crystal's structure or ground state is in some doubt; see the notes after the results.", "values": {"gap_slope_with_pressure_meV_per_GPa": -36.0, "gap_slope_with_log_volume_eV": 2.36, "least_direct_gap_slope_with_log_volume_eV": 2.32, "hydrostatic_bulk_modulus_GPa": 65.6}, "structure": {"cell": {"a": 5.973, "b": 13.434, "c": 7.449}, "sites": [["Sr", "4a", 0, 0, 0], ["Pd", "4c", 0.25, 0.25, 0.25], ["P", "8h", 0, 0.1437, 0.553], ["O", "4e", 0, 0.25, 0.6533], ["O", "8h", 0, 0.0629, 0.6891], ["O", "16j", 0.2147, 0.1416, 0.4372]], "relaxed_in": "r²SCAN", "starting_structure": "a calculated one from the Alexandria database"}, "ground_state": {"method": "r²SCAN", "program": "dft", "energy_above_hull_meV_per_atom": 0, "band_gap_eV": 0.93, "magnetic_order": "none"}, "notes_on_the_results": {"notes": ["With 2% less and more volume (steps of 0.02 in ln V), and the shape and atoms relaxed, the pressure changes by +1.38 and −1.24 GPa, which is a bulk modulus of 65.6 GPa. Each 1% of volume changes a by 0.64%, b by 0.18% and c by 0.18%.", "The r²SCAN gap changes by −49 meV when squeezed and by +46 meV when stretched, so dE/d ln V is 2.36 eV and dE/dP is −36.0 meV per GPa.", "The least direct gap changes by −48 meV when squeezed and by +45 meV when stretched, so its dE/d ln V is 2.32 eV and its dE/dP is −35.4 meV per GPa.", "The remaining notes are on the crystal's structure and ground state.", "In our tests on compounds of Rh, Ir, Pd, Pt or Au with oxygen or a halogen, so narrow a gap in r²SCAN was typically 45 to 65% narrower than HSE06's, which may itself be too wide."]}, "run_times": {"this_property": ["r²SCAN relaxation in a fixed cell, 6 runs (22 atoms, 135 k-points): from 14 s (2 steps) to 24 s (6 steps) on 16 vCPUs (AMD EPYC), summing to 1.8 min.", "r²SCAN single point with band energies, 3 runs (22 atoms, bands at 39 k-points): from 10 s to 14 s (both of those: 96 k-points) on 16 vCPUs (AMD EPYC), summing to 35 s.", "Together these used 37 vCPU-minutes."]}}